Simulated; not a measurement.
{"film": "amorphous In–Ga–Zn oxide (In:Ga:Zn = 3:1:2)", "defect": "one H in an oxygen vacancy", "method": "Plane-wave PAW DFT in VASP 6.6.1, with the potentials In_d, Ga_d_GW, Zn, O and H, at 450 eV, in a periodic amorphous cell of about 72 metal atoms, made self-consistent at the one k-point (¼, ¼, ¼). Each run begins with a rough one in PBEsol, which in a charged cell gives a BRMIX warning, as it starts from neutral atoms. Every run is a single point at a structure that r²SCAN relaxed in our DFT code, in a cell that a learned potential had quenched. A defect's structure is a minimum from a search about one site. It needn't be the lowest there, nor its charge the stable one. The cell has one defect for about 100 O, and a uniform background cancels any charge. Its O are matched to the perfect film's by the least movement, which also names any vacant site, and a distance from the defect is from the nearest of that site and its H. r²SCAN and LAK are meta-GGAs, and HSE06 is a screened hybrid. A quadrupole coupling, as NMR sees it, is C_Q = eQV_zz/h, where V_zz is the largest principal value in size of the electric field gradient at the nucleus, with the atoms at rest and no spin. η is that tensor's asymmetry, from 0 to 1, and near 1 the sign of C_Q means little. Q is 2.85783 for ²H, −25.58 for ¹⁷O, 772 for ¹¹⁵In, 107 for ⁷¹Ga and 122 for ⁶⁷Zn, in mb (Pyykkö, Mol. Phys. 116, 1328, 2018), the last good to 8%. The cores are frozen, so their polarisation is left out. The atoms described are any H, any hydroxyl's O, the nearest metal to any H on metal and, where electrons are trapped, the nearby metal or pair of metals whose spheres gain most s electrons in r²SCAN. Beside an H, those must also match the metals that hold the electrons in our DFT code. If that leaves no O or no metal, the most changed one is added, which is that within 4 Å whose 1s level the defect moves most, up or down. In, Ga and Zn count as bonded to O within 2.65, 2.35 and 2.5 Å, and to H within 2.45, 2.2 and 2.25, and H to O within 1.3.", "film's_making": "The film is modelled by 7 cubic, periodic and stoichiometric cells of 168 atoms, with no surface and no hydrogen of their own. A learned potential cooled each from a melt, at 10 K/ps from 1,900 to 700 K, at no pressure. 1 more of this film's cells was dropped for beginning to crystallise. r²SCAN relaxed the cells to zero pressure, though a cube keeps a shear stress of about 1 GPa, and aged them: it put a vacancy (neutral, and +2) or a proton at each O, or a hydride beside each metal atom, relaxed, undid that and relaxed again, and kept any form that was over 0.04 eV lower with no O–O or metal–metal bond. A wider search can still find lower ones. A sputtered or ALD film isn't made so, and its structure may differ.", "known_errors": "Against PySCF's r²SCAN with all electrons in 11 small molecules, the gradients at In, Ga and Zn were on average 10 to 12% too small with the usual potentials, and 2 to 4% with semicore ones, which free the next s and p shells. With either they were about 4% too small at O, and 3% too large at H. In four cells of amorphous InGaZnO₄, semicore potentials raised In's by 10%, Ga's by 9% and Zn's by 4%. No value here is corrected for that. In five defects' cells with the usual potentials, a cutoff of 600 eV or four k-points moved an element's in r²SCAN by under 1% on average. No larger cell was tried, and no second code has repeated a film.", "lab_check": "Against seven measured couplings of Zn, Ga and O in crystalline oxides and hydroxides, r²SCAN's median miss was 20%, which misses our bar of 15%, LAK's 20% and HSE06's 18%. r²SCAN's were 20 to 26% too small at three Ga, 43% at the one Zn, and up to 17% too large at three O. With semicore potentials, which we tried afterwards, its median miss was 18%. We found none at In or H, or in a film.", "series": "Quadrupole couplings: single H atoms in oxygen vacancies in amorphous In–Ga–Zn oxide (In:Ga:Zn = 3:1:2)", "cell": {"name": "cell 4, site 139", "atoms_with_no_defect": "In36 Ga12 Zn24 O96", "side_Å": 12.93, "film's_density_g/cm³": 6.19}, "charge": "+1", "hydrogen_is": "H on metal", "metals_about_the_vacant_site_in_the_perfect_film": "InGaZn2", "atoms_within_4_Å_of_the_defect_or_described_below,_by_their_numbers_in_this_cell,_xyz_in_Å": "the vacant site: -0.24 0.22 -0.05; H 167: 0.00 0.00 0.00; Ga 42: 1.20 0.75 -0.71; In 32: 0.46 -0.57 1.89; O 140: -0.10 -2.33 1.02; O 158: 0.53 1.84 -2.06; O 101: 1.67 2.22 0.37; O 99: -0.22 1.25 2.59; O 118: -0.11 -1.39 -2.54; Zn 56: 0.09 2.74 1.34; O 117: 2.53 -0.30 -1.38; O 105: -2.93 0.54 1.14; Zn 64: -3.09 -0.36 -0.63; Zn 62: -1.39 2.37 -1.76; O 102: -2.36 0.62 -2.19; O 113: 2.45 0.17 1.84; O 81: -1.33 3.12 0.01; Zn 60: -0.71 0.20 -3.45; O 165: -2.83 -2.23 -0.84; Zn 59: -2.12 1.16 2.94; Zn 52: -3.16 2.44 0.55; Zn 71: -1.59 -2.74 -2.27; In 6: -1.88 -3.32 0.77; Ga 39: 2.90 1.95 1.75", "about_this_form": ["The film doesn't go back once this defect is undone, so its changes include a lasting rearrangement."], "nuclei": [{"nucleus": "²H of atom 167", "is": "an H on metal", "neighbours_(and_how_many_O_each_metal_has)": "Ga at 1.59 Å (3 O), In at 2.03 Å (4 O); nearest O at 2.55 and 2.80 Å", "C_Q_MHz": {"r²SCAN": 0.069, "LAK": 0.072, "HSE06": 0.07}, "η": {"r²SCAN": 0.4, "LAK": 0.4, "HSE06": 0.41}}, {"nucleus": "¹⁷O of atom 158", "is": "the most changed O within 4 Å", "neighbours_(and_how_many_O_each_metal_has)": "Ga at 1.85 Å (3 O), Ga at 1.93 Å (4 O), Zn at 2.02 Å (4 O), Zn at 2.49 Å (5 O)", "from_the_defect_Å": 2.69, "in_the_perfect_film": "Ga at 1.87 Å (4 O), Ga at 1.97 Å (5 O), Zn at 2.00 Å (4 O), In at 2.63 Å (6 O)", "moved_from_there_Å": 0.25, "in_the_perfect_film_in_r²SCAN": {"C_Q_MHz": 4.27, "η": 0.35}, "C_Q_MHz": {"r²SCAN": 4.45, "LAK": 4.22, "HSE06": 4.61}, "η": {"r²SCAN": 0.23, "LAK": 0.24, "HSE06": 0.22}}, {"nucleus": "⁷¹Ga of atom 42", "is": "the nearest metal to an H on metal", "neighbours": "O at 1.82, 1.85 and 1.88 Å; H at 1.59 Å; nearest metal Ga at 2.93 Å", "from_the_defect_Å": 1.59, "in_the_perfect_film": "O at 1.84, 1.85, 1.87 and 1.88 Å; nearest metal Zn at 2.92 Å", "moved_from_there_Å": 0.76, "in_the_perfect_film_in_r²SCAN": {"C_Q_MHz": -14.2, "η": 0.57}, "C_Q_MHz": {"r²SCAN": 13.9, "LAK": 14.0, "HSE06": 14.3}, "η": {"r²SCAN": 0.39, "LAK": 0.39, "HSE06": 0.35}}], "other_atoms_within_4_Å": {"columns": "the atom (and its neighbours), its distance from the defect in Å, C_Q in MHz in the perfect film in r²SCAN, the same here in r²SCAN, LAK and HSE06, and η here in r²SCAN", "rows": ["In 32 (4 O and 1 H, was 5 O) 2.03 311 279 274 294 0.92", "O 140 (In2Zn, was In3Zn) 2.55 3.22 4.58 4.28 4.79 0.93", "O 101 (Ga2Zn) 2.80 4.10 4.14 4.01 4.19 0.74", "O 99 (InZn3) 2.84 -1.83 -3.30 -3.18 -3.43 0.28", "O 118 (GaZn2, was Ga2Zn) 2.90 2.40 4.82 4.59 4.92 0.39", "Zn 56 (4 O) 2.90 24.5 14.7 14.9 15.0 0.74", "O 117 (In2Ga) 2.90 6.13 5.65 5.34 5.89 0.42", "O 105 (InZn3) 2.96 -2.63 3.44 3.21 3.57 0.75", "Zn 64 (4 O) 2.97 -19.2 27.7 28.4 28.3 0.43", "Zn 62 (4 O) 2.98 12.9 -18.9 -19.0 -19.6 0.46", "O 102 (InZn3) 3.04 3.37 4.40 4.19 4.55 0.23", "O 113 (In2Ga) 3.07 4.87 4.35 4.06 4.59 0.52", "O 81 (GaZn3) 3.10 3.18 -3.23 -3.10 -3.34 0.75", "Zn 60 (5 O, was 4 O) 3.43 23.0 -22.6 -23.0 -23.6 0.24", "O 165 (InZn2) 3.65 3.06 2.46 2.23 2.63 0.07", "Zn 59 (4 O) 3.66 14.9 17.7 17.8 17.8 0.62", "Zn 52 (4 O) 3.71 -22.4 -23.1 -23.4 -24.3 0.86", "Zn 71 (4 O) 3.89 34.6 13.5 13.8 13.8 0.86", "In 6 (5 O, was 6 O) 3.90 -306 -402 -399 -426 0.63", "Ga 39 (4 O) 3.91 9.8 15.9 15.9 16.5 0.42"]}, "run_times": ["r²SCAN ground state, with core levels and field gradients, in VASP, 2 runs (168 atoms): 1,009 to 1,013 s each on 16 vCPUs (AMD EPYC, Intel Xeon).", "LAK ground state, with core levels and field gradients, in VASP (168 atoms): 884 s on 16 vCPUs (Intel Xeon).", "HSE06 ground state, with core levels and field gradients, in VASP (168 atoms): 4,106 s on 16 vCPUs (AMD EPYC)."]}